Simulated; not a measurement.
{"property": "adsorption energy", "adsorbate": "Hf(NMe2)4", "adsorbate_name": "tetrakis(dimethylamido)hafnium", "adsorbate_formula": "C8H24HfN4", "surface": "bare NiAl(110)", "series": ["Adsorption of compounds of Hf on bare NiAl(110), changing the ligands", "Adsorption of the compounds M(NMe2)4 on bare NiAl(110), changing the central atom M", "Adsorption of Hf(NMe2)4 on bare silicides and aluminides, changing the compound"], "definition": "The energy of the slab with one adsorbate, less those of the relaxed clean slab and the free adsorbate, so that a negative one means binding. It has no zero-point, thermal or spin–orbit term.", "method": "Plane-wave PAW DFT, with a dipole correction and Gaussian smearing of 0.2 eV, extrapolated to none. r²SCAN+rVV10 relaxed the slabs at a cutoff of 570 eV with a shifted 2×2 mesh, and their energies are single points with a Γ-centred 3×3 mesh. rev-vdW-DF2 and vdW-DF2 each relaxed the lowest structure and its references again, with no search of its own (so a looser form may be lower in it) and with the slab scaled to its own lattice, at 510 eV (570 for vdW-DF2). The free adsorbate is in a box, at Γ with 0.01 eV of smearing, relaxed from a conformer that the learned potential OrbMol chose. The DFT code's cutoffs are the middle of a smooth edge, and its single points have its search for lower electronic states. The slab's runs have no spin.", "slab": "The slab was cut from the bulk crystal, with 4 atomic layers. The lowest 2 are held at the bulk's places. Its cell has 32 Ni and 32 Al, and one adsorbate on one side, which is 1.08 per nm².", "search": "The learned potential PET-MAD with D3 and another learned potential proposed poses from 240 starts and 48 further moves. DFT took a few steps in 10 trials, and went on to relax 4. The search was for the whole molecule, and didn't look for its reactions, whose products may lie much lower. Starts were put in contact, so a barrier may lie between the gas and a structure here.", "known_errors": "Against 16 measured energies of NH₃ and small organic molecules on Cu, Ag, Au and Pt, r²SCAN+rVV10 failed our check. It missed them by 0.22 eV on average (31% of their mean), always binding too strongly, and changes between like cases by 0.22 eV (42%). The other methods' errors in the energies were 11% in rev-vdW-DF2, 34% in vdW-DF2 and 55% in RPBE (4 cases). None of those adsorbates had Hf. Against the RPA on its own structures, on Cu, Ru, Mo and TiN, r²SCAN+rVV10 bound molecules more strongly by 0.42 eV on average (44%, in 38 cases), and atoms and radicals by 0.45 eV (12%, in 17). rev-vdW-DF2 did so by 21% and 13%. In 70 random cases, two searches that were at least as thorough as this one differed by over 0.05 eV in five (by up to 1.2 eV, or about 50%), and in a sixth only one of them found a minimum with the molecule whole. So a lower structure is missed in a few per cent or more. In 25 cases, 1.3 to 2 times the area moved the energy by 0.02 eV on average (1%), and 0.19 at most. On ten metallic faces two more held layers moved CO's and O's energies by 0.06 eV on average (2%), and by 0.13 at most.", "adsorption_energy_eV": {"r²SCAN+rVV10": -2.44, "rev-vdW-DF2": -2.16, "vdW-DF2": -1.36}, "agreement": "The 3 functionals agree on the sign. They span 1.08 eV, or 44% of r²SCAN+rVV10's value.", "log10_of_the_desorption_rate_per_s": {"about": "Only an estimate, which takes the binding energy for the barrier. Its prefactor of 1e16 per second is assumed, and could be off by two or three powers of ten. Each 0.1 eV of error in the energy is about another, and r²SCAN+rVV10 mostly binds too strongly, so the true rate is probably higher, and may lie outside the range. A reaction may come first.", "150 °C": {"r²SCAN+rVV10": -13, "range_over_the_functionals": [-13, 0]}, "300 °C": {"r²SCAN+rVV10": -5, "range_over_the_functionals": [-5, 4]}}, "in_r²SCAN+rVV10": {"geometry": {"about": "A bond here is a distance within 0.4 Å of the sum of two covalent radii, or 0.3 Å with H.", "binding": "Its Hf is bonded to 1 Ni of the surface; 2 of its N are each bonded to 1 Al of the surface.", "bonds_to_the_surface": {"adsorbate Hf (which had bonds to 4 N) to surface Ni": {"ang": [2.68], "bond_index_ICOBI": [0.39]}, "adsorbate N (which had bonds to 2 C and 1 Hf) to surface Al": {"ang": [1.99, 1.99], "bond_index_ICOBI": [0.52, 0.52]}}, "height_of_its_lowest_N_over_the_outermost_Al_and_Ni_ang": 2.42, "its_most_changed_bonds_free_and_adsorbed_ang": {"Hf–N": [[2.034, 2.335], [2.035, 2.336], [2.034, 2.033], [2.034, 2.033]], "C–N": [[1.445, 1.477], [1.445, 1.473], [1.449, 1.477], [1.449, 1.473]]}, "largest_move_in_the_slab_but_for_H_ang": {"Al": 0.37}, "shortest_distance_to_its_periodic_images_ang": 2.06}, "parts_of_the_energy_eV": {"straining_the_slab": 0.51, "straining_the_adsorbate": 3.09, "between_its_periodic_images_without_the_slab": -0.04, "joining_the_two_in_those_shapes": -6.0}, "rVV10's_term_within_the_whole_eV": -1.09, "bader_charges_e": {"net_on_the_adsorbate's_atoms": -0.49, "at_its_closest_bonds_before_and_after": {"adsorbate Hf (which had bonds to 4 N)": [2.4, 2.32], "surface Ni": [-1.81, -2.13], "adsorbate N (which had bonds to 2 C and 1 Hf)": [-1.27, -1.43], "surface Al": [1.51, 1.88]}}, "dipole_of_the_free_adsorbate_debye": 0.01, "work_function_clean_and_covered_eV": [4.87, 3.43], "d_band_centre_of_the_clean_site_from_the_fermi_level_eV": {"Ni": -1.65}, "other_relaxed_structures": [{"binding": "Its Hf is bonded to 2 Ni of the surface; 2 of its N are each bonded to 1 Al of the surface.", "closest_bonds": ["adsorbate Hf (which had bonds to 4 N) to surface Ni, 3.03 Å", "adsorbate N (which had bonds to 2 C and 1 Hf) to surface Al, 2.00 Å"], "energy_from_the_same_zero_eV": -2.43}], "structure": {"about": "In Å, from the slab's nearest atom, with z along the outward normal.", "cell_ang": [[11.43, 0.0, 0.0], [-5.715, 8.082, 0.0], [0.0, 0.0, 30.0]], "adsorbate": ["Hf -1.40 2.04 2.17", "C 1.38 3.28 3.09", "N 0.00 2.92 3.35", "C -0.37 3.36 4.68", "H 1.51 4.37 3.10", "H 2.06 2.85 3.84", "H 1.70 2.92 2.10", "H 0.18 2.81 5.46", "H -1.44 3.23 4.87", "H -0.14 4.43 4.82", "C -1.91 5.19 2.51", "N -2.63 4.02 1.98", "C -3.93 3.98 2.67", "H -1.91 5.18 3.60", "H -0.87 5.21 2.16", "H -2.38 6.12 2.18", "H -4.57 3.21 2.25", "H -4.45 4.94 2.55", "H -3.80 3.79 3.74", "C 1.10 0.06 2.68", "N -0.19 0.05 1.98", "C -0.94 -1.11 2.51", "H 1.76 0.83 2.26", "H 1.61 -0.90 2.57", "H 0.97 0.27 3.75", "H -1.96 -1.13 2.15", "H -0.46 -2.05 2.20", "H -0.95 -1.08 3.60", "C -2.41 0.77 4.73", "N -2.78 1.18 3.39", "C -4.15 0.78 3.12", "H -1.34 0.91 4.91", "H -2.96 1.34 5.49", "H -2.63 -0.29 4.89", "H -4.84 1.21 3.85", "H -4.46 1.10 2.12", "H -4.25 -0.32 3.15"], "nearest_atoms_of_the_slab": ["Al 0.00 0.00 0.00", "Al -2.82 4.06 0.00", "Ni -1.41 2.03 -0.51", "Ni 1.42 2.02 -0.57", "Ni -4.24 2.04 -0.57", "Ni -1.41 -2.01 -0.60", "Ni -1.41 6.08 -0.60", "Al -2.85 0.01 -0.43", "Al 0.03 4.05 -0.43", "Al 2.88 4.05 -0.41", "Al 2.88 0.01 -0.41", "Al -5.70 4.05 -0.41", "Al -5.70 0.01 -0.41", "Ni -4.27 6.07 -0.59", "Ni -4.27 -2.01 -0.58", "Ni 4.31 2.03 -0.56"]}}, "as_the_other_functionals_relaxed_it": {"rev-vdW-DF2": {"lattice_longer_by_percent": 0.8, "bond_from_its_Hf_to_Ni_ang": 2.7}, "vdW-DF2": {"lattice_longer_by_percent": 2.8, "bond_from_its_Hf_to_Ni_ang": 2.76}}, "orbital_levels_from_the_vacuum_eV": {"about": "An empty level within 1.2 eV of the vacuum is left out.", "r²SCAN+rVV10": {"free_adsorbate": {"highest_filled": -4.74}}}, "runs_below": "They are those on the slab with its adsorbate, and any that ran out of memory. The references' had like inputs, and are left out with their warnings. The first steps were stopped after six on purpose, which the DFT code can call a failure.", "run_times": ["run in the DFT code that needed more memory: 73 s on 8 vCPUs (AMD EPYC).", "relaxations with a learned potential, and not DFT (101 atoms): 57 s on one shared H100.", "search for poses with the learned potential PET-MAD-S 1.6.0 and D3 (101 atoms): 1,306 s on 16 vCPUs (AMD EPYC).", "r²SCAN+rVV10 first steps from several poses in the DFT code, 3 runs (101 atoms): 310 to 1,592 s each on 8 vCPUs (AMD EPYC, Intel Xeon).", "r²SCAN+rVV10 relaxation, 4 runs (101 atoms): 63 to 953 s each on 8 vCPUs (AMD EPYC, Intel Xeon).", "r²SCAN+rVV10 single point, 3 runs (101 atoms): 535 to 976 s each on 8 vCPUs (AMD EPYC, Intel Xeon).", "rev-vdW-DF2 relaxation (101 atoms): 275 s on 8 vCPUs (AMD EPYC).", "rev-vdW-DF2 single point (101 atoms): 66 s on 8 vCPUs (AMD EPYC).", "vdW-DF2 relaxation (101 atoms): 427 s on 8 vCPUs (AMD EPYC).", "vdW-DF2 single point (101 atoms): 131 s on 8 vCPUs (AMD EPYC)."]}